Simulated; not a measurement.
{"series": "Al(C2H5)(CH3O)* → Al(C2H5)* + CH3O*, on the clean faces of conductors", "what_changes": "the face", "about": "These values are gathered from the members' own records, and the series may have further members that aren't given here. A pair of members is compared in the methods that have both. The methods disagree on it if two put it in opposite orders, each by more than any stated margin, and it's otherwise too close to tell if one is within that margin. Signs are counted likewise. A percentage is null where the mean size is within the margin. Agreement between methods doesn't show that they're right.", "quantities": [{"quantity": "the reaction's energy, in eV", "methods_and_checks": ["Plane-wave PAW DFT. rev-vdW-DF2 made the structures and vibrations, from starts that learned potentials proposed, and r²SCAN+rVV10, optB88-vdW and RPBE are single points on those structures. optB88-vdW is close kin to rev-vdW-DF2, so their agreement shows little, and RPBE has no dispersion, so it binds large fragments too weakly. A star marks what is adsorbed. Each fragment is alone in its cell on a clean face, where a film that grows is crowded and rough. Energies are electronic, with no zero-point energy unless they say so. Against 9 binding energies of H, O and small molecules on Ru, Rh and Ir, derived from measurements, the mean absolute error was 0.33 eV (29% of the mean size) in rev-vdW-DF2, 0.49 (43%) in r²SCAN+rVV10, 0.33 (29%) in optB88-vdW and 0.29 (25%) in RPBE. In rev-vdW-DF2, all of them were too strong. RPBE's error is mostly that of NH₃ and two alkanes, which it binds too weakly or not at all. In rev-vdW-DF2, 7 differences between them of over 0.2 eV (0.61 on average) were 25% off, and 100% had the right sign. So rev-vdW-DF2 missed our pass mark (0.2 eV and 25%, with differences under 50% off and 85% right in sign). Trends between faces are barely tested. No measured case had a halogen, a precursor or a large ligand, or was on Mo or a compound. In all 26 whole reactions that were checked against tabulated enthalpies (of metal halides, carbonyls and RuO₄), all four methods put the way from the gaseous precursor to the film too far uphill, by a mean 1.6 to 1.9 eV a molecule (47% to 57% of the mean size). Their spread doesn't show this error, and how it's shared among the steps is unknown."], "members": [{"member": "Al₃Ta(110)", "rev-vdW-DF2": 0.62, "r²SCAN+rVV10": 0.69, "optB88-vdW": 0.64, "RPBE": 0.58}, {"member": "D0₂₃-ZrAl₃(110)", "rev-vdW-DF2": 0.12, "r²SCAN+rVV10": 0.05, "optB88-vdW": 0.18, "RPBE": 0.06}], "agreement": {"margin": 0.05, "all methods but RPBE": {"on_each_member's_sign": {"agree": 1, "disagree": 0, "too_close_to_tell": 1}, "on_each_pair's_order": {"agree": 1, "disagree": 0}}, "all methods": {"on_each_member's_sign": {"agree": 1, "disagree": 0, "too_close_to_tell": 1}, "on_each_pair's_order": {"agree": 1, "disagree": 0}}, "r²SCAN+rVV10 against rev-vdW-DF2": {"on_each_member's_sign": {"agree": 1, "disagree": 0, "too_close_to_tell": 1}, "on_each_pair's_order": {"agree": 1, "disagree": 0}, "mean_difference": 0.0, "mean_absolute_difference_as_percent_of_the_mean_size": 18.9, "mean_absolute_difference_in_changes_between_members_as_percent_of_their_mean_size": 28.0}, "optB88-vdW against rev-vdW-DF2": {"on_each_member's_sign": {"agree": 2, "disagree": 0}, "on_each_pair's_order": {"agree": 1, "disagree": 0}, "mean_difference": 0.04, "mean_absolute_difference_as_percent_of_the_mean_size": 10.8, "mean_absolute_difference_in_changes_between_members_as_percent_of_their_mean_size": 8.0}, "RPBE against rev-vdW-DF2": {"on_each_member's_sign": {"agree": 2, "disagree": 0}, "on_each_pair's_order": {"agree": 1, "disagree": 0}, "mean_difference": -0.05, "mean_absolute_difference_as_percent_of_the_mean_size": 13.5, "mean_absolute_difference_in_changes_between_members_as_percent_of_their_mean_size": 4.0}}}, {"quantity": "the barrier, as the rise from the reactants to the highest of them, the top and the products, in eV", "methods_and_checks": ["Plane-wave PAW DFT. rev-vdW-DF2 made the structures and vibrations, from starts that learned potentials proposed, and r²SCAN+rVV10, optB88-vdW and RPBE are single points on those structures. optB88-vdW is close kin to rev-vdW-DF2, so their agreement shows little, and RPBE has no dispersion, so it binds large fragments too weakly. A star marks what is adsorbed. Each fragment is alone in its cell on a clean face, where a film that grows is crowded and rough. Energies are electronic, with no zero-point energy unless they say so. Against 15 barriers of small molecules on Ru, Rh, Ir and NiAl, derived from measurements (three are those of functionals that match molecular beams, one of them RPBE), the mean absolute error was 0.41 eV (46% of the mean size) in rev-vdW-DF2, 0.50 (55%) in r²SCAN+rVV10, 0.35 (39%) in optB88-vdW and 0.16 (18%) in RPBE. On average rev-vdW-DF2 put the 7 from the gas 0.56 eV (77%) too low, the 5 splittings on the surface 0.29 eV (31%) too low and the 3 recombinations 0.28 eV (22%) too high. In rev-vdW-DF2, 29 differences between them of over 0.2 eV (0.87 on average) were 58% off, and 86% had the right sign. So rev-vdW-DF2 missed our pass mark (0.2 eV and 25%, with differences under 50% off and 85% right in sign). RPBE met it. Trends between faces are barely tested. No measured case had a halogen, a precursor or a large ligand, or was on Mo or a silicide. In all 26 whole reactions that were checked against tabulated enthalpies (of metal halides, carbonyls and RuO₄), all four methods put the way from the gaseous precursor to the film too far uphill, by a mean 1.6 to 1.9 eV a molecule (47% to 57% of the mean size). Their spread doesn't show this error, and how it's shared among the steps is unknown."], "members": [{"member": "Al₃Ta(110)", "note": "On a rigid slab the saddle has no imaginary mode, so its lowest one is left out of the rates.", "rev-vdW-DF2": 0.62, "r²SCAN+rVV10": 0.69, "optB88-vdW": 0.64, "RPBE": 0.6}, {"member": "D0₂₃-ZrAl₃(110)", "rev-vdW-DF2": 0.59, "r²SCAN+rVV10": 0.62, "optB88-vdW": 0.63, "RPBE": 0.66}], "agreement": {"margin": 0.05, "all methods but RPBE": {"on_each_member's_sign": {"agree": 2, "disagree": 0}, "on_each_pair's_order": {"agree": 0, "disagree": 0, "too_close_to_tell": 1}}, "all methods": {"on_each_member's_sign": {"agree": 2, "disagree": 0}, "on_each_pair's_order": {"agree": 0, "disagree": 1}}, "r²SCAN+rVV10 against rev-vdW-DF2": {"on_each_member's_sign": {"agree": 2, "disagree": 0}, "on_each_pair's_order": {"agree": 0, "disagree": 0, "too_close_to_tell": 1}, "mean_difference": 0.05, "mean_absolute_difference_as_percent_of_the_mean_size": 8.3, "mean_absolute_difference_in_changes_between_members_as_percent_of_their_mean_size": null}, "optB88-vdW against rev-vdW-DF2": {"on_each_member's_sign": {"agree": 2, "disagree": 0}, "on_each_pair's_order": {"agree": 0, "disagree": 0, "too_close_to_tell": 1}, "mean_difference": 0.03, "mean_absolute_difference_as_percent_of_the_mean_size": 5.0, "mean_absolute_difference_in_changes_between_members_as_percent_of_their_mean_size": null}, "RPBE against rev-vdW-DF2": {"on_each_member's_sign": {"agree": 2, "disagree": 0}, "on_each_pair's_order": {"agree": 0, "disagree": 0, "too_close_to_tell": 1}, "mean_difference": 0.025, "mean_absolute_difference_as_percent_of_the_mean_size": 7.4, "mean_absolute_difference_in_changes_between_members_as_percent_of_their_mean_size": null}}}]}